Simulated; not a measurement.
{"material": "amorphous Hf₄₇Al₃₁La₁₃Si₉ oxide", "family": "amorphous high-κ oxides", "design": {"base": "Hf", "second": "Si", "second_percent": 9, "third": "La", "third_percent": 13, "fourth": "Al", "fourth_percent": 31, "nitrogen": 0}, "nominal_atomic_percent": {"Al": 11.15, "Hf": 16.91, "La": 4.68, "O": 64.03, "Si": 3.24}, "method": "One cell of this glass, which learned potentials quenched from the melt and DFT then relaxed. One cell's values scatter about the glass's. Springs kept the hot anions from pairing. So fast a quench leaves more disorder than a real glass has, and the composition may really crystallise or unmix. VASP then calculated the cells in r²SCAN+rVV10 at one k-point, without spin. A cell counts as relaxed if no force is over 0.15 eV/Å. A learned potential proposes how the ions follow a strain or a field, and directions in which it slides are pinned. That can leave one cell's modulus a fifth too high. The moduli are Voigt's averages, an upper bound. Neighbours are counted within 1.32 times the cation's usual distance to its three nearest anions, and their means are over the cations. The mean bond length averages each kind of bond's median. The formation energy is from the elements' crystals and molecules, whose runs had their own cutoff and k-meshes, with no correction. The electrons' responses are plain r²SCAN's. The spectrum is of independent electrons on a finer mesh, with the empty bands raised by HSE06's shift. Tauc's line is fitted where α is 30,000 to 200,000 per cm, and no gap is given where it ends well below the cells' lowest transitions. The index is at 633 nm, from ε∞ in a finite field, with that spectrum's dispersion.", "check_against_measurements": {"summary": "Against measurements on dense films and bulk glasses of oxides and oxynitrides, this method's mean error, and its root-mean-square error in a change, were: density 1% low and 5% (45 cases); Young's modulus 18% low and 21% (29 cases); index 1% high and 3% (34 cases); dielectric constant κ 3% low and 37% (76 cases); Tauc gap 13% low and 23% (31 cases, and 1 with no value). Over amorphous materials of all sorts, they were 1% high and 2% for 50 bond lengths, and 1% high and 13% for 53 coordination numbers. No formation energy or thermal conductivity was compared.", "properties": {"density": {"bar": "met", "least_change_taken_as_resolved": "12%"}, "Young's modulus": {"bar": "missed, with an error in a change of 21% (23% among films), against a bar of 11% and 64% for predicting no change", "least_change_taken_as_resolved": "26%"}, "refractive index": {"bar": "missed, with an error in a change of 4.1% among films, against a bar of 3.5% and 19% for predicting no change", "least_change_taken_as_resolved": "7%"}, "dielectric constant κ": {"bar": "missed, with an error in a change of 37% (45% among films), against a bar of 15% and 90% for predicting no change", "least_change_taken_as_resolved": "57%"}, "Tauc gap": {"bar": "missed, with an error in a change of 23%, against a bar of 9% and 39% for predicting no change", "least_change_taken_as_resolved": "26%"}, "mean bond length": {"bar": "missed, with an error in a change of 2.7% among films, against a bar of 2% and 22% for predicting no change", "least_change_taken_as_resolved": "4%"}, "mean coordination number": {"bar": "missed, with an error in a change of 13% (15% among films), against a bar of 10% and 69% for predicting no change", "least_change_taken_as_resolved": "17%"}}}, "atoms_in_the_cell": {"Al": 12, "Hf": 17, "La": 4, "O": 66, "Si": 4}, "density_g_per_cm3": 6.796, "youngs_modulus_gpa": 152.316, "mean_coordination": 5.865, "mean_bond_length_angstrom": 2.073, "formation_energy_ev_per_atom": -3.505, "static_dielectric_constant": 15.73, "refractive_index": 1.934, "tauc_gap_ev": 5.611, "bulk_modulus_gpa": 131.286, "shear_modulus_gpa": 58.286, "electronic_dielectric_constant": 3.653, "hse06_gap_between_levels_at_gamma_ev": 5.533, "failures": [], "structure_from_the_learned_potential": {"cubic_cell_side_angstrom": 10.766, "positions_angstrom": {"Al": [[2.29, 2.267, 5.052], [0.846, 7.214, 3.687], [6.12, 9.729, 2.827], [4.13, 10.254, 10.203], [1.298, 5.573, 7.934], [6.452, 1.332, 4.878], [6.034, 0.233, 7.735], [5.425, 6.064, 9.434], [6.798, 7.246, 3.905], [5.978, 4.906, 1.657], [1.455, 9.854, 4.711], [4.819, 2.481, 0.43]], "Hf": [[3.619, 7.093, 5.902], [2.432, 4.197, 2.634], [9.569, 7.398, 9.662], [3.575, 10.328, 6.496], [8.762, 4.883, 4.347], [2.003, 1.748, 0.11], [5.196, 4.651, 4.546], [10.268, 7.272, 6.444], [1.182, 9.428, 1.179], [8.982, 10.4, 0.609], [8.447, 4.888, 7.963], [3.853, 0.779, 2.74], [8.999, 9.576, 4.312], [9.656, 2.002, 5.511], [6.676, 8.147, 0.25], [10.764, 1.434, 2.513], [6.93, 8.049, 7.072]], "La": [[4.793, 3.339, 7.717], [3.813, 7.422, 2.256], [0.218, 10.427, 8.608], [9.017, 3.537, 0.547]], "O": [[5.383, 0.586, 6.117], [0.763, 3.007, 1.162], [1.19, 1.916, 8.919], [2.368, 10.455, 10.297], [0.204, 0.596, 0.374], [9.335, 1.128, 7.353], [6.375, 4.856, 8.5], [8.727, 3.768, 6.148], [9.3, 5.184, 2.297], [2.84, 0.577, 4.594], [4.442, 5.237, 6.34], [10.076, 9.994, 2.385], [1.932, 0.523, 2.0], [10.369, 6.039, 4.668], [8.647, 0.782, 9.787], [8.135, 0.709, 4.895], [10.405, 5.399, 7.392], [6.196, 3.057, 5.204], [3.656, 6.088, 9.442], [6.748, 1.761, 8.192], [2.235, 6.072, 3.719], [4.34, 9.674, 2.676], [4.651, 0.732, 0.631], [2.465, 5.373, 0.965], [3.033, 1.886, 6.825], [2.217, 4.098, 7.849], [6.155, 7.833, 2.302], [10.715, 8.234, 8.14], [10.514, 8.971, 10.643], [3.758, 2.678, 9.812], [0.112, 7.249, 2.064], [3.526, 3.416, 4.421], [10.743, 0.394, 4.504], [8.526, 6.967, 7.835], [6.884, 5.178, 3.205], [2.957, 8.877, 5.211], [5.811, 0.808, 3.346], [9.493, 3.006, 3.791], [0.807, 2.548, 6.218], [6.905, 9.116, 4.332], [5.0, 6.83, 4.381], [9.065, 5.428, 9.822], [3.458, 2.629, 1.645], [7.226, 9.915, 1.444], [1.596, 10.331, 6.708], [6.259, 3.396, 0.806], [0.206, 8.516, 4.863], [8.95, 1.519, 1.649], [6.255, 7.508, 8.955], [8.204, 8.95, 9.935], [8.6, 7.555, 3.37], [8.55, 7.195, 0.798], [1.334, 2.706, 3.603], [4.474, 10.643, 8.478], [5.883, 6.108, 0.385], [4.817, 8.406, 6.813], [2.318, 7.864, 0.368], [1.779, 6.758, 6.719], [8.806, 3.149, 8.931], [7.375, 6.29, 5.436], [1.029, 6.166, 9.581], [4.465, 4.884, 2.58], [1.779, 8.824, 3.047], [4.845, 8.833, 0.064], [8.795, 8.633, 6.022], [7.22, 9.831, 7.637]], "Si": [[2.378, 6.372, 10.454], [8.351, 1.668, 8.513], [1.73, 2.598, 7.578], [9.341, 6.8, 2.115]]}}, "structure_relaxed_by_dft": {"cubic_cell_side_angstrom": 10.749, "positions_angstrom": {"Al": [[2.292, 2.254, 5.057], [0.863, 7.211, 3.694], [6.107, 9.721, 2.828], [4.106, 10.228, 10.182], [1.282, 5.57, 7.923], [6.448, 1.333, 4.869], [6.019, 0.225, 7.719], [5.412, 6.064, 9.415], [6.8, 7.23, 3.896], [5.974, 4.903, 1.65], [1.457, 9.845, 4.714], [4.806, 2.473, 0.423]], "Hf": [[3.583, 7.05, 5.851], [2.441, 4.187, 2.646], [9.54, 7.394, 9.631], [3.588, 10.27, 6.477], [8.758, 4.867, 4.321], [1.996, 1.738, 0.109], [5.202, 4.637, 4.536], [10.244, 7.259, 6.423], [1.169, 9.417, 1.181], [8.961, 10.378, 0.609], [8.413, 4.891, 7.931], [3.84, 0.797, 2.752], [8.99, 9.565, 4.296], [9.641, 2.004, 5.504], [6.66, 8.144, 0.242], [10.745, 1.437, 2.521], [6.911, 8.043, 7.039]], "La": [[4.773, 3.335, 7.708], [3.81, 7.436, 2.255], [0.221, 10.402, 8.597], [9.03, 3.512, 0.522]], "O": [[5.375, 0.579, 6.1], [0.755, 2.992, 1.169], [1.166, 1.92, 8.917], [2.35, 10.439, 10.274], [0.199, 0.582, 0.392], [9.319, 1.121, 7.333], [6.352, 4.856, 8.479], [8.726, 3.766, 6.126], [9.273, 5.174, 2.27], [2.827, 0.563, 4.596], [4.419, 5.213, 6.316], [10.051, 9.967, 2.388], [1.931, 0.53, 2.002], [10.374, 6.023, 4.645], [8.648, 0.806, 9.785], [8.127, 0.71, 4.879], [10.376, 5.394, 7.381], [6.211, 3.055, 5.207], [3.645, 6.074, 9.453], [6.731, 1.754, 8.184], [2.293, 6.105, 3.794], [4.332, 9.672, 2.692], [4.608, 0.728, 0.629], [2.434, 5.375, 0.997], [3.025, 1.88, 6.826], [2.208, 4.1, 7.841], [6.151, 7.82, 2.298], [10.699, 8.212, 8.121], [10.491, 8.956, 10.618], [3.736, 2.666, 9.792], [0.132, 7.226, 2.067], [3.546, 3.374, 4.402], [10.738, 0.393, 4.504], [8.501, 6.962, 7.812], [6.881, 5.168, 3.198], [2.946, 8.844, 5.186], [5.807, 0.819, 3.334], [9.496, 2.991, 3.763], [0.803, 2.538, 6.211], [6.899, 9.099, 4.326], [5.031, 6.809, 4.38], [9.03, 5.43, 9.801], [3.454, 2.636, 1.644], [7.201, 9.905, 1.442], [1.604, 10.304, 6.703], [6.241, 3.389, 0.803], [0.205, 8.506, 4.852], [8.93, 1.51, 1.654], [6.244, 7.503, 8.932], [8.181, 8.954, 9.906], [8.595, 7.535, 3.367], [8.543, 7.218, 0.795], [1.346, 2.703, 3.61], [4.465, 10.606, 8.462], [5.883, 6.103, 0.381], [4.8, 8.377, 6.78], [2.304, 7.855, 0.372], [1.761, 6.75, 6.71], [8.792, 3.155, 8.889], [7.402, 6.274, 5.435], [1.011, 6.151, 9.574], [4.463, 4.88, 2.575], [1.778, 8.819, 3.04], [4.819, 8.815, 0.08], [8.783, 8.63, 6.01], [7.218, 9.82, 7.623]], "Si": [[2.359, 6.358, 10.453], [8.337, 1.665, 8.496], [1.722, 2.597, 7.575], [9.335, 6.792, 2.103]]}}, "run_times": ["melt and quench on the learned potential PET-MAD-S 1.6 (with VASP's single points, to correct its pressure), 6 runs (100 to 103 atoms): 5,122 to 7,301 s each on 4 vCPUs (AMD EPYC, Intel Xeon).", "r²SCAN+rVV10 relaxation in VASP, 6 runs (100 to 103 atoms): 490 to 1,440 s each on 16 vCPUs (AMD EPYC).", "r²SCAN response to a field in VASP, 4 runs (100 to 103 atoms): 1,271 to 3,599 s each on 16 vCPUs (AMD EPYC, Intel Xeon).", "r²SCAN+rVV10 force constants in VASP, 4 runs (100 to 103 atoms): 612 to 1,313 s each on 16 vCPUs (AMD EPYC, Intel Xeon).", "r²SCAN+rVV10 elastic constants in VASP, 6 runs (100 to 103 atoms): 1,021 to 4,231 s each on 16 vCPUs (AMD EPYC, Intel Xeon).", "HSE06 levels in VASP, 4 runs (100 to 103 atoms): 265 to 402 s each on 16 vCPUs (AMD EPYC).", "r²SCAN optical spectrum in VASP, 4 runs (100 to 103 atoms): 524 to 1,551 s each on 16 vCPUs (AMD EPYC, Intel Xeon)."]}